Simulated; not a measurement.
{"formula": "AgAlSiO4", "space_group": "I-4", "property": "band gap", "method": {"name": "HSE06, without phonons or spin–orbit coupling, but for the values that name the coupling", "program": "dft"}, "notes": ["HSE06's band edges were sought on its k-mesh, at points where the ground state's bands lie at or near their edges, and where its own levels pointed to a narrower gap. So a place that symmetry doesn't fix is usually taken from those bands, and is only rough.", "Coordinates of k are in the reciprocal axes of the conventional cell."], "values": {"band_gap_eV": 4.06, "gap_type": "indirect", "valence_top_at": "near k = (0.1, 0.68, 0)", "conduction_bottom_at": "Γ", "least_direct_gap_eV": 4.58, "least_direct_gap_at": "Γ", "band_gap_with_spin_orbit_eV": 3.99}, "structure": {"cell": {"a": 4.991, "c": 7.614}, "sites": [["Ag", "2a", 0, 0, 0], ["Al", "2b", 0, 0, 0.5], ["Si", "2c", 0, 0.5, 0.25], ["O", "8g", 0.1246, 0.2633, 0.3716]], "relaxed_in": "r²SCAN", "starting_structure": "a calculated one from the Alexandria database"}, "ground_state": {"method": "r²SCAN", "program": "dft", "energy_above_hull_meV_per_atom": 30, "band_gap_eV": 2.74, "magnetic_order": "none"}, "notes_on_the_results": {"notes": ["The gap with spin–orbit coupling is HSE06's, less the 0.07 eV that the coupling takes from the gap in r²SCAN on this structure."], "on_the_method": {"known_error": "In our tests on crystals other than halides to which it gave 4 to 6 eV, HSE06 missed 14 measured band gaps by 0.4 eV on average, nearly always too narrow, and 28 edges of absorption by as much, either way."}}, "run_times": {"this_property": ["HSE06 single point with band energies (7 atoms, 5×5×5 k-mesh, bands at 5 k-points): 17 s on 16 vCPUs (AMD EPYC).", "r²SCAN+SOC single point with band energies (7 atoms, 5×5×5 k-mesh, with a search for the band edges over many further k-points): 14 s on 16 vCPUs (AMD EPYC).", "Together these used 8.3 vCPU-minutes.", "Of these, the runs added for a study of the band edges with spin–orbit coupling (methods run: r²SCAN+SOC) used 3.7 vCPU-minutes.", "A calculation may also rest on runs that weren't added for it."]}}